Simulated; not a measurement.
{"formula": "Y2MgSe4", "space_group": "Fd-3m", "property": "vacancy", "of": {"defect": "Y vacancy", "charge": 0}, "method": {"name": "r²SCAN+rVV10 supercell, relaxed in a fixed cell", "program": "dft", "known_error": "In 25 pure metals the vacancy's energy was 0.3 eV from the measured one on average and up to 1.1 eV off, and five vacancies other than O's in compounds with a gap were 0.2 to 1.1 eV too low; no alloy or metallic compound was checked, and of magnetic compounds only two oxides, whose O vacancies were 0.3 and 0.9 eV too high."}, "notes": ["It is in a supercell of 70 atoms that repeats every 11.6 Å.", "In the compound the chemical potential of Y is at most its element's, and wherever it is lower, the vacancy costs less by as much.", "Only the neutral defect was calculated, though in a crystal with a gap a charged one may cost less.", "The remaining notes are on the crystal's structure and ground state.", "The gap in r²SCAN+rVV10 is typically 20 to 30% too narrow, by our tests."], "values": {"formation_energy_with_its_atom_put_in_its_element_eV": 9.02, "the_same_with_no_atom_moved_eV": 9.56, "element_as": "hcp Y (space group P6_3/mmc, ferromagnetic in r²SCAN+rVV10, unlike the real metal; the moments lower that metal by about 40 meV per Y atom)", "change_of_net_moment_muB": 1.0}, "structure": {"origin_choice": 2, "cell": {"a": 11.588}, "sites": [["Y", "16c", 0, 0, 0], ["Mg", "8b", 0.375, 0.375, 0.375], ["Se", "32e", 0.2459, 0.2459, 0.2459]], "relaxed_in": "r²SCAN+rVV10", "starting_structure": "a calculated one from the Materials Project"}, "ground_state": {"method": "r²SCAN+rVV10", "program": "dft", "energy_above_hull_meV_per_atom": 7, "magnetic_order": "none"}, "notes_on_the_results": {"notes": ["Relaxing moves the nearest atoms: 6 Se by between 1.62 Å inwards and 0.21 Å outwards. That counts only the distance from the site, and the whole move is up to 2.20 Å. The distances that shorten by 0.4 Å or more, to under 3.6 Å, are 1 Se–Se from 3.96 to 2.38 Å, 1 Mg–Se from 4.82 to 3.12 Å, 1 Mg–Mg from 5.02 to 3.43 Å, 1 Se–Se from 4.10 to 2.93 Å, 1 Mg–Se from 4.82 to 3.24 Å, 1 Mg–Se from 4.82 to 3.34 Å and 1 more, which may include new bonds. One further Mg atom moves by 1.8 Å.", "The crystal's gap in r²SCAN+rVV10 is 1.77 eV, and the vacancy leaves 1.0 electrons in it, about 0.6 eV above the valence band, and 1.0 empty states in it, about 1.3 eV above the valence band. Further filled levels lie up to about 0.1 eV above the valence band.", "A learned potential (PET-OMat) gave DFT its first guess. It also pushed the atoms around this vacancy to look for other minima, and the lowest that it reached in that way led DFT to a higher form. Three further starting structures for DFT had a new bond between two of the vacancy's anions, or one anion moved into the empty site. One of the first kind gave the lowest form. Also relaxed: the same site from a starting structure with an anion in the empty site, 0.04 eV higher (its largest move is Se's 2.18 Å, its shortest new contact is Se–Se at 2.38 Å and its highest filled level lies about 0.6 eV above the valence band); the same site from a pushed guess, 0.24 eV higher (its largest move is Se's 0.98 Å and its shortest new contact is Se–Se at 2.43 Å); the same site from its first guess, 0.37 eV higher (its largest move is Y's 0.17 Å)."]}, "run_times": {"this_property": ["The learned potential PET-OMat, relaxations of a supercell with a vacancy (69 atoms, 1 defect position): 28 s on 16 vCPUs (Intel Xeon).", "r²SCAN+rVV10 relaxation in a fixed cell, 11 runs (3 k-points): from 25 s (69 atoms, 4 steps) to 99 s (69 atoms, spin-polarised, 6 steps) on 16 vCPUs (AMD EPYC), summing to 13 min.", "r²SCAN+rVV10 single point, 16 runs (69 atoms, spin-polarised): from 26 s (3 k-points) to 4.0 min (3×3×3 k-mesh) on 16 vCPUs (AMD EPYC), summing to 17 min.", "r²SCAN+rVV10 single point, 2 runs (14 atoms): 6 s (15 k-points) and 17 s (135 k-points) on 4 vCPUs (AMD EPYC).", "Together these used 8.1 vCPU-hours.", "Its runs, timed or not, include those on the perfect crystal, but not any shared ones behind its element's energy."]}}